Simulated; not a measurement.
{"formula": "Y2FePuO8", "space_group": "Cmmm", "property": "magnetic ground state among collinear orders", "method": {"name": "r²SCAN+U (U = 2.5 eV on Fe)", "program": "dft", "known_error": "On oxides and halides with a U in our tests, it told rightly whether a magnet has a net moment or is an antiferromagnet in 158 of 184, missed measured ordered moments by 0.3 μB on average, and gave an order to 10 of 11 that really have none."}, "notes": ["The moments are spins alone, and a site's is that within a sphere whose radius is about 0.4 of its atom's shortest bond.", "A label such as O1 counts that element's sites, in the structure's order.", "The values with spin–orbit coupling rest on a further run, with no atom moved and the spins started along c. All the others leave it out. A small change in an actinide's spin doesn't show that the coupling matters little.", "A partly filled 5f shell has several states in r²SCAN, and a calculation can end in one that is up to 0.1 eV per atom above the lowest, with another gap and another ranking of the magnetic orders.", "The moments on plutonium are the spins alone, without the orbital moment, which opposes the spin and is usually as large or larger. The real moments on plutonium, and their order, may be quite different, or they may vanish.", "r²SCAN puts the filled 5f levels of plutonium too high and the empty ones too low, so the real gap may be much wider than r²SCAN's, as it was by 1.5 to 2 eV in our tests of three dioxides.", "With spin–orbit coupling a gap in r²SCAN+U is usually too narrow, so it needn't be nearer the real one than the gap without."], "caution": "Some of these results are doubtful; see the notes after them.", "structure": {"cell": {"a": 6.753, "b": 7.148, "c": 6.768}, "sites": [["Y", "4k", 0, 0, 0.2378], ["Fe", "2b", 0.5, 0, 0], ["Pu", "2c", 0.5, 0, 0.5], ["O", "4g", 0.2205, 0, 0], ["O", "4h", 0.2084, 0, 0.5], ["O", "8n", 0, 0.3199, 0.2687]], "relaxed_in": "r²SCAN+U (U = 2.5 eV on Fe)", "starting_structure": "a calculated one from the Alexandria database"}, "values": {"magnetic_order": "antiferromagnetic", "kind_of_order_is_decided_in_this_method": false, "net_moment_μB_per_formula_unit": 0.0, "site_moments_μB": {"Fe": [3.86, -3.86], "Pu": [1.24, -1.24], "O1": [0.12, -0.12], "O2": [0.05, -0.05]}, "with_spin_orbit": {"sizes_of_spin_moments_μB": {"Fe": 3.86, "Pu": 1.13}}, "without_it_on_the_same_k_points": {"sizes_of_spin_moments_μB": {"Fe": 3.86, "Pu": 1.24}}, "list_of_orders": [{"order": "spins opposed in none of the Fe–Pu pairs at 3.38 Å, half of the Fe–Fe pairs at 4.92 Å and none at 7.15 Å", "energy_meV_per_magnetic_atom": -0.4}, {"order": "the ground state's order (spins opposed in none of the Fe–Pu pairs at 3.38 Å, half of the Fe–Fe pairs at 4.92 Å and all at 7.15 Å)", "energy_meV_per_magnetic_atom": -0.2}, {"order": "parallel spins", "energy_meV_per_magnetic_atom": 0}, {"order": "spins opposed in all of the Fe–Pu pairs at 3.38 Å, half of the Fe–Fe pairs at 4.92 Å and all at 7.15 Å", "energy_meV_per_magnetic_atom": 23}, {"order": "Fe opposed to Pu (spins opposed in all of the Fe–Pu pairs at 3.38 Å, none of the Fe–Fe pairs at 4.92 Å and none at 7.15 Å)", "energy_meV_per_magnetic_atom": 26}]}, "ground_state": {"method": "r²SCAN+U", "program": "dft", "energy_above_hull_meV_per_atom": 151}, "notes_on_the_results": {"notes": ["By their coarse meshes of k-points, the list's energies can be several meV off.", "The magnetic order is undecided, since the lowest states are too close to rank with confidence. One of them has a net moment of 6.0 μB per formula unit, and the values are for another. Spins are parallel out to 3.38 Å, and opposed in half of the Fe–Fe pairs at 4.92 Å and in half of the Pu–Pu pairs at 4.92 Å. The spins form alternating (110) layers, 4.9 Å apart.", "No state is clearly lower than this one, of those found from 12 collinear starts. The list's distances and energies, per Fe or Pu atom, are from rougher runs with fewer k-points, on the structure relaxed from parallel spins. With the full k-points, and relaxed only where that promised a gain, this state lies 0.2 meV per Fe or Pu atom below parallel spins. Relaxing this order promised next to no gain, so its structure is the one to which the parallel start relaxed. The gap depends on the order: in r²SCAN+U and on the same k-points, another state, with a net moment of 6.0 μB per formula unit, has a gap that is 0.12 eV narrower. The list leaves out further states, from +0.2 up."]}}